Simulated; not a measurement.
{"formula": "Rb3Sc2USe6", "space_group": "C2/m", "property": "orbital make-up of the electronic states", "method": {"name": "r²SCAN+rVV10, with Löwdin's projections of the states", "program": "our DFT code", "known_error": "In our tests on 61 crystals, our DFT code and VASP agreed within 0.05 eV on a centre and 1 point on a share nine times in ten, but another choice of orbitals often changes a share by 10 to 60% of itself, and typically moves a centre by 0.1 eV, or by 0.3 for an early metal's d and 0.7 for a metal's p."}, "notes": ["Our DFT code projects the states on free atoms' orbitals, made orthogonal by Löwdin's method, and our own script averages over energy, so counts and shares are approximate.", "A shell's centre is the mean energy of the middle 80% of its filled states, over all its element's atoms, and its marks are the means around their 10% and 90% points. Its count includes its share of the bonds, so a formally empty shell has one too.", "Energies are from the valence-band top, and states are counted down to −12 eV, or −17 for Rb 4p, Sc 3d, U 6d and Se 4p. A shell may have gaps between its marks, so its centre is a mean and needn't be a level. Weight in a distant band can pull a mark far out, and the centre too.", "In reality the 5f states of U are much changed by spin–orbit coupling and by correlation, which are left out, so their figures are only a rough guide.", "The shares of the highest filled and the lowest empty state are means over any states that are degenerate with them. Those within 0.3 eV can differ, since a flatter band nearby can outweigh that state.", "The rest of the states lies in shells that aren't named, such as most elements' outer s, or in no orbital, as between the atoms. Most metals' empty p shells aren't projected on, so their neighbours' counts and shares take in part of that weight.", "The d shells of Sc and U are wide enough to take in part of the neighbours' states, so their weight in the filled states can be too high.", "These states are calculated without spin–orbit coupling, which would split Rb 4p and Se 4p.", "The remaining notes are on the crystal's structure and ground state.", "A partly filled 5f shell has several states in r²SCAN, and a calculation can end in one that is up to 0.1 eV per atom above the lowest, with another gap and another ranking of the magnetic orders.", "The ground state's moments on uranium are the spins alone, without the orbital moments that spin–orbit coupling brings. The real moments on uranium, and their order, may be quite different, or they may vanish.", "r²SCAN puts the filled 5f levels of uranium too high and the empty ones too low, so the real gap may be much wider than r²SCAN's.", "r²SCAN+rVV10 can choose the wrong magnetic order, or give one to a crystal that really has none."], "caution": "The crystal's structure or ground state is in some doubt; see the notes after the results.", "values": {"filled_shells": {"Rb 4p": {"electrons_per_atom": 6.0, "centre_eV": -12.55, "lower_mark_eV": -13.1, "upper_mark_eV": -12.3}, "Sc 3d": {"electrons_per_atom": 1.6, "centre_eV": null, "lower_mark_eV": null, "upper_mark_eV": -2.3}, "U 6d": {"electrons_per_atom": 2.0, "centre_eV": null, "lower_mark_eV": null, "upper_mark_eV": -3.0}, "U 5f": {"electrons_per_atom": 3.2, "centre_eV": -0.29, "lower_mark_eV": -2.3, "upper_mark_eV": -0.1}, "Se 4p": {"electrons_per_atom": 4.9, "centre_eV": -3.51, "lower_mark_eV": -4.7, "upper_mark_eV": -2.5}}, "shares_within_0.3_eV_of_the_valence_band_top_percent": {"U 5f": 91, "Sc 3d": 5, "Se 4p": 3, "the rest": 1}, "shares_within_0.3_eV_of_the_conduction_band_bottom_percent": {"Sc 3d": 57, "U 6d": 19, "Se 4p": 6, "U 5f": 4, "the rest": 14}, "shares_of_the_highest_filled_state_percent": {"U 5f": 91, "Se 4p": 7, "Sc 3d": 1}, "shares_of_the_lowest_empty_state_percent": {"Sc 3d": 55, "U 6d": 22, "Se 4p": 5, "the rest": 17}, "other_spins_edge_below_the_valence_band_top_eV": 1.93, "other_spins_edge_above_the_conduction_band_bottom_eV": 0.16, "top_and_bottom_have_opposite_spins": false}, "structure": {"cell": {"a": 7.114, "b": 12.321, "c": 8.231, "beta": 106.79}, "sites": [["Rb", "2a", 0, 0, 0], ["Rb", "4g", 0, 0.3371, 0], ["Sc", "4h", 0, 0.1671, 0.5], ["U", "2d", 0, 0.5, 0.5], ["Se", "4i", 0.2127, 0, 0.6912], ["Se", "8j", 0.2399, 0.3245, 0.6928]], "relaxed_in": "r²SCAN+rVV10", "starting_structure": "a calculated one from the Alexandria database"}, "ground_state": {"method": "r²SCAN+rVV10", "program": "our DFT code", "energy_above_hull_meV_per_atom": 12, "magnetic_order": "ferromagnetic", "kind_of_order_is_decided_in_this_method": false}, "notes_on_the_results": {"notes": ["Part of Sc 3d lies far down, among the s bands, which pull its lower mark down to −8.8 eV, and can pull its centre too, which comes out at −3.65 eV, so neither is given as a value.", "Part of U 6d lies far down, among the s bands, which pull its lower mark down to −13.8 eV, and can pull its centre too, which comes out at −5.27 eV, so neither is given as a value.", "The highest energy at which Rb 4p holds most of the states is −12.07 eV, and the next band begins 6.70 eV above that.", "The remaining notes are on the crystal's structure and ground state.", "The magnetic order is undecided, since the lowest states are too close to rank with confidence.", "The gap depends on the order: in r²SCAN+rVV10 and on the same k-points, another state, with opposed spins and no net moment, has a gap of 0.28 eV."]}, "run_times": {"this_property": ["Our DFT code, r²SCAN+rVV10 single point with density of states (12 atoms, 180 k-points, 700-point k-mesh for the density of states, spin-polarised): 3.1 min on 16 vCPUs (Intel Xeon)."]}}